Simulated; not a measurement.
{"formula": "Cs3LaP2S8", "space_group": "P2_1", "property": "relaxed structure and formation energy", "method": {"name": "r²SCAN+rVV10", "program": "dft"}, "notes": ["A learned potential took the relaxation's first steps, and DFT finished it. No distortion of lower symmetry was looked for, except any that an order of spins or orbitals brings, so the crystal may be unstable against one.", "The hull is built from a list of measured and predicted phases of these elements, in the same method. Most of those were relaxed by a learned potential and then loosely by DFT, which in a few left the potential's cell as it was.", "A label such as Cs1 counts that element's sites, in the structure's order.", "Our list of phases has no other structure of this formula, so none was compared.", "The gap in r²SCAN+rVV10 is typically 20 to 30% too narrow, by our tests."], "structure": {"cell": {"a": 10.028, "b": 6.91, "c": 11.714, "beta": 90.01}, "sites": [["Cs", "2a", 0.0975, -0.0049, 0.3448], ["Cs", "2a", 0.1325, 0.5, 0.0811], ["Cs", "2a", 0.3439, 0.4944, 0.5584], ["La", "2a", 0.3941, 0.9797, 0.8503], ["P", "2a", 0.1348, -0.0025, 0.6903], ["P", "2a", 0.4049, 0.0154, 0.1615], ["S", "2a", 0.0441, 0.5, 0.3868], ["S", "2a", 0.1547, 0.755, 0.7921], ["S", "2a", 0.1625, 0.236, 0.7931], ["S", "2a", 0.2382, 0.0022, 0.0615], ["S", "2a", 0.301, 0.9927, 0.5882], ["S", "2a", 0.3965, 0.2504, 0.2672], ["S", "2a", 0.4197, 0.7682, 0.2558], ["S", "2a", 0.4344, 0.5576, 0.945]], "relaxed_in": "r²SCAN+rVV10", "before_relaxation": {"source": "a guess, made by putting other elements into another crystal's structure, and relaxing or resizing it with learned potentials", "space_group": "P2_1", "cell": {"a": 10.151, "b": 6.974, "c": 12.057, "beta": 90.58}, "sites": [["Cs", "2a", 0.1013, 0, 0.3467], ["Cs", "2a", 0.1311, 0.5018, 0.0838], ["Cs", "2a", 0.3446, 0.4969, 0.5646], ["La", "2a", 0.3909, 0.9819, 0.8545], ["P", "2a", 0.1353, 0, 0.6921], ["P", "2a", 0.4099, 0.014, 0.1575], ["S", "2a", 0.0409, 0.5044, 0.3852], ["S", "2a", 0.1556, 0.7598, 0.7913], ["S", "2a", 0.1626, 0.2338, 0.7945], ["S", "2a", 0.2423, 0.0041, 0.0618], ["S", "2a", 0.298, 0.995, 0.5933], ["S", "2a", 0.4063, 0.2458, 0.2615], ["S", "2a", 0.4248, 0.7673, 0.2475], ["S", "2a", 0.4341, 0.5549, 0.9478]]}}, "values": {"formation_energy_eV_per_atom": -1.333, "energy_above_hull_meV_per_atom": 0, "cohesive_energy_eV_per_atom": 4.07, "band_gap_eV": 2.35, "gap_is_direct": false, "least_direct_gap_eV": 2.37, "density_g_per_cm3": 3.5, "volume_Å3_per_atom": 28.99, "magnetic_order": "none", "dimensions_of_bonding": 3, "is_polar": true, "nearest_neighbours_Å": {"P–S": 2.01, "La–S": 2.93, "Cs–S": 3.44}, "neighbours": {"Cs1": "9 S at 3.45 to 3.74 Å and 1 P at 3.76 Å [2 more P at 4.06 to 4.17 Å]", "Cs2": "11 S at 3.44 to 4.08 Å", "Cs3": "10 S at 3.49 to 4.09 Å [1 more S at 4.64 Å]", "La": "8 S at 2.93 to 3.21 Å and 1 P at 3.21 Å [1 more P at 3.66 Å]", "P1": "4 S at 2.01 to 2.07 Å and 1 La at 3.21 Å", "P2": "4 S (3 at 2.04 and 1 at 2.06 Å) and 1 Cs at 3.76 Å", "S1": "1 P at 2.01 Å and 5 Cs at 3.45 to 3.69 Å", "S2, S3, S6 and S7": "1 P at 2.04 to 2.07 Å, 1 La at 2.94 to 3.00 Å and 4 Cs at 3.49 to 4.09 Å", "S4 and S5": "1 P at 2.04 to 2.05 Å, 1 La at 2.93 to 3.21 Å and 4 Cs (3 at 3.49 to 3.64 and 1 at 3.95 to 4.08 Å)", "S8": "1 P at 2.06 Å, 2 La at 3.00 and 3.15 Å and 1 Cs at 3.44 Å"}, "lowest_mixture_of_other_formulas": [{"formula": "Cs2LaP2S7", "space_group": "C2", "share_of_atoms": 0.6, "formation_energy_eV_per_atom": -1.301, "structure_is_by_analogy": true}, {"formula": "Cs3PS4", "space_group": "Pnma", "share_of_atoms": 0.229, "formation_energy_eV_per_atom": -1.246, "structure_is_from": "OQMD"}, {"formula": "Cs4P2S9", "space_group": "C2/c", "share_of_atoms": 0.107, "formation_energy_eV_per_atom": -0.973, "structure_is_by_analogy": true}, {"formula": "LaS2", "space_group": "Pnma", "share_of_atoms": 0.064, "formation_energy_eV_per_atom": -2.184, "structure_is_from": "the Materials Project"}], "energy_above_that_mixture_meV_per_atom": -23}, "notes_on_the_results": {"notes": ["Through its 8 S, La shares a face with 1 P, edges with 2 P, and corners with 2 La and 1 P. Through its 4 S, P1 shares a face with 1 La. Through its 4 S, P2 shares edges with 2 La, and a corner with 1 La. That count leaves out Cs.", "The formation energy is relative to bcc Cs, double hcp La, black P (measured enthalpies usually start from red P or else from white P, which lies higher) and orthorhombic S₈.", "No moments survive from a start with parallel spins.", "The band gap is indirect, from the zone-boundary point k = (0.5, 0, 0) to Γ. The least direct gap lies at Γ. Here k is in the reciprocal axes of the conventional cell."], "on_the_method": {"known_error": "On compounds with a large volume per atom in our tests, it missed measured formation enthalpies by 0.06 eV per atom and volumes by 1.7% on average. Its competing phases and elements may have used any of our builds. Put on one zero, their energies agreed within 0.13 meV per atom in nine of ten, but about one magnetic run in fifty ended in another state."}}, "run_times": {"relaxation_and_ground_state": ["The learned potential PET-MAD, first guess at the structure, which DFT may not use (28 atoms): 19 s on 4 vCPUs (AMD EPYC).", "r²SCAN+rVV10 single point, 2 runs (28 atoms): 26 s (48 k-points) and 28 s (12 k-points, spin-polarised) on 16 vCPUs (Intel Xeon).", "r²SCAN+rVV10 relaxation (28 atoms, 12 k-points, 7 steps): 25 s on 16 vCPUs (Intel Xeon).", "r²SCAN+rVV10 single point with band energies, 2 runs (28 atoms, 12 k-points): 14 s (bands at 12 k-points) and 21 s (bands at 46 k-points) on 16 vCPUs (Intel Xeon).", "Together these used 32 vCPU-minutes."]}}